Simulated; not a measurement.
{"formula": "Y3Ni", "space_group": "Pnma", "property": "magnetic ground state among collinear orders", "method": {"name": "r²SCAN", "program": "dft", "known_error": "On metals of V to Ni other than oxides and halides in our tests, it told rightly whether a magnet has a net moment or is an antiferromagnet in 82 of 96, made strong magnets' net moments 14% too large on average, and gave moments to 13 of 22 that have no magnetic order. Its competing phases and elements may have used one too. Put on one zero, their energies agreed within 0.13 meV per atom in nine of ten, but about one magnetic run in fifty ended in another state."}, "notes": ["The moments are spins alone, and a site's is that within a sphere whose radius is about 0.4 of its atom's shortest bond.", "A label such as Y1 counts that element's sites, in the structure's order.", "The polarisation is averaged over about 0.1 eV."], "caution": "Some of these results are doubtful; see the notes after them.", "values": {"magnetic_order": "ferromagnetic", "kind_of_order_is_decided_in_this_method": true, "net_moment_μB_per_formula_unit": 0.72, "magnetisation_T": 0.079, "site_moments_μB": {"Y1": 0.06, "Y2": 0.06, "Ni": 0.08}, "spin_polarisation_at_fermi_level_percent": 3, "list_of_orders": [{"order": "parallel spins", "energy_meV_per_magnetic_atom": 0}, {"order": "no moments", "energy_meV_per_magnetic_atom": 10.4}]}, "structure": {"cell": {"a": 6.873, "b": 9.8, "c": 6.333}, "sites": [["Y", "4c", 0.0378, 0.25, 0.1462], ["Y", "8d", 0.1702, 0.0686, 0.6804], ["Ni", "4c", 0.3839, 0.25, 0.9436]], "relaxed_in": "r²SCAN", "starting_structure": "a calculated one from the Materials Project"}, "ground_state": {"method": "r²SCAN", "program": "dft", "energy_above_hull_meV_per_atom": 0}, "notes_on_the_results": {"notes": ["By their coarse meshes of k-points, the list's energies can be several meV off.", "DFT often gives a metal weak moments that the real one lacks, so this one's may not be real.", "This is the lowest state found from nine collinear starts. The list's distances and energies, per Y or Ni atom, are from rougher runs with fewer k-points, on the structure relaxed from parallel spins. With the two compared states relaxed and with the full k-points, the best other state lies 7.2 meV per Y or Ni atom higher."]}}